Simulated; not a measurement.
{"formula": "Sr5Ir3O12", "space_group": "P-62m", "property": "magnetic moments under pressure", "method": {"name": "r²SCAN, from cells of slightly less and more volume with the shape and atoms relaxed, at 0 K", "program": "dft", "known_error": "In our tests of r²SCAN on three strongly magnetic metals, the net moment's fall with pressure was within 12% of the measured one in two of them, but three times too small in YFe₂, and in 29 crystals whose d ln m/d ln V was 1 or more, another meta-GGA found no magnetic order in half, and typically differed by a factor of two in the rest."}, "notes": ["The values leave out spin–orbit coupling.", "The remaining notes are on the crystal's structure and ground state.", "Without a U, r²SCAN can turn an insulating oxide or halide with moments into a metal.", "The magnetic orders were compared without spin–orbit coupling, which is strong on Ir, and can change which is lowest.", "r²SCAN can give a metal moments that are too large, or that the real one lacks, and can choose the wrong order."], "caution": "The crystal's structure or ground state is in some doubt; see the notes after the results.", "structure": {"cell": {"a": 9.874, "c": 3.279}, "sites": [["Sr", "2c", "1/3", "2/3", 0], ["Sr", "3f", 0.2805, 0, 0], ["Ir", "3g", 0.6647, 0, 0.5], ["O", "3f", 0.5409, 0, 0], ["O", "3f", 0.7905, 0, 0], ["O", "6k", 0.214, 0.4416, 0.5]], "relaxed_in": "r²SCAN", "starting_structure": "a guess, made by putting other elements into another crystal's structure, and relaxing or resizing it with learned potentials"}, "values": {"log_moment_slope_with_log_volume": 0.1, "hydrostatic_bulk_modulus_GPa": 123}, "ground_state": {"method": "r²SCAN", "program": "dft", "energy_above_hull_meV_per_atom": 0, "magnetic_order": "ferrimagnetic", "kind_of_order_is_decided_in_this_method": false}, "notes_on_the_results": {"notes": ["With 2% less and more volume (steps of 0.02 in ln V), and the shape and atoms relaxed, in the same magnetic order, the pressure changes by +2.56 and −2.34 GPa, which is a bulk modulus of 123 GPa. Each 1% of volume changes a by 0.37% and c by 0.25%.", "The integral of the spin density's size, which is 0.26 μB per atom, changes by −0.21% when squeezed and by +0.19% when stretched, so d ln m/d ln V is 0.10. The net moment changes by −0.001 and +0.001 μB per formula unit.", "The remaining notes are on the crystal's structure and ground state.", "The magnetic order is undecided, since the lowest states are too close to rank with confidence.", "Spin–orbit coupling takes the ground state's density of states at the Fermi level from 0.19 to 0.24 per eV per atom."]}, "run_times": {"this_property": ["r²SCAN relaxation in a fixed cell, 6 runs (20 atoms, 375 k-points, spin-polarised): from 74 s (2 steps) to 2.3 min (5 steps) on 16 vCPUs (AMD EPYC), summing to 11 min."]}}